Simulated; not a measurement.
{"material": "I4₁/amd Sn(100) on P4/nmm InBi(102)", "family": "joints between two conductors", "design": {"substrate": "InBi", "film": "Sn", "fit": 1}, "method": "One abrupt interface between two stoichiometric slabs in vacuum, at 0 K, with the film strained to the substrate. Indices are on the axes of each space group's standard setting. Each crystal was relaxed beforehand in r²SCAN+rVV10 in VASP. The learned potential PET-MAD ranked its faces and endings, and with D3 chose the arrangement, and but for magnetic metals and some other magnets set the film's thinning and inner displacements and each slab's far face, which DFT holds as they are. r²SCAN+rVV10 in our DFT code (PAW, 480 eV, dipole correction) relaxed up to 6 Å on each side of the interface, and the same atoms of each slab alone, for up to three pairs of endings. The values are those of the pair with the highest work of separation less the cost of its two cuts, which is the potential's less what the bare slabs gain in DFT.", "check_against_measurements": {"summary": "The works were compared with published values for 30 pairs. The 6 pairs of solid elements, whose values rest on estimated surface energies, were 0.27 J/m² off (root mean square), but the 24 of a metal on a carbide, nitride or boride, mostly measured as liquid drops and then raised by 28% (the median by which the solid metals' calculated surface energies exceed their liquids' measured surface tensions), were 1.3 J/m² too high on average, and their differences hardly beat predicting none (1.15 against 1.26 J/m²). The work functions of 41 faces, nearly all of elements, were 0.31 eV off, and 0.11 eV too low on average. Works between other compounds, and the distance, are unchecked. About a fifth of the library was added after this comparison: most of its magnets, ordered alloys and semimetals, every crystal of over 24 atoms, and those with Pr, Nd or a noble gas.", "properties": {"work of separation": {"bar": "missed, with an error in a change of 1.18 J/m², against a bar of 0.45 and 1.44 for predicting no change", "least_change_taken_as_resolved": "1.45 J/m²"}, "contact potential": {"bar": "missed, with an error in a change of 0.41 eV, against a bar of 0.30 and 0.82 for predicting no change", "least_change_taken_as_resolved": "0.45 eV"}}}, "warnings": ["Nothing tests how far the two crystals would react in time, or whether this interface could be grown. Other faces, endings or oxygen contents can give very different values."], "caution": "Some of these results are doubtful; see the notes after them.", "substrate": {"formula": "InBi", "space_group": "P4/nmm", "lattice_lengths_A": [4.867, 4.867, 5.165], "face": "(102)", "cells_in_the_ending": 1, "outer_planes_before_relaxing": "Bi, In at 0.5 Å, In at 1.7 Å, Bi₂ at 2.2 Å (the cut goes through a plane of Bi₂, and leaves it partly filled, with Bi)", "on_the_relaxed_bare_face": "each element's outermost atom lies at a depth of 0.0 Å for Bi and 0.7 Å for In", "bare_work_function_eV": 4.24}, "film": {"formula": "Sn", "space_group": "I4_1/amd", "lattice_lengths_A": [5.836, 5.836, 3.185], "face": "(100)", "cells_in_the_ending": 1, "outer_planes_before_relaxing": "Sn₂, Sn₂ at 2.9 Å", "note": "The lattice lengths are the unstrained crystal's, and the bare levels the strained film's.", "bare_work_function_eV": 4.19}, "fit": "8 cells of Sn(100) on 3 of InBi(102), with [010] along [2-1-1], in 160.9 Å² and 136 atoms; the film is strained by +5.0% and +3.1% in the plane and −5.0% along its normal", "values": {"work_of_separation_J_per_m2": 0.55, "shortest_distance_across_A": 2.91, "contact_potential_eV": -0.05}, "standard_errors": {}, "definitions": {"work_of_separation_J_per_m2": "The energy to part the interface into two relaxed slabs, with the film still strained.", "shortest_distance_across_A": "The shortest distance between an atom of the substrate and one of the film.", "contact_potential_eV": "The film's work function less the substrate's, on the bare faces that join."}, "search": ["the learned potential PET-MAD, with D3's dispersion, relaxed 32 placings, and has a work of separation of 0.56 J/m² for this one", "InBi ends, before relaxing and in one cell of its face, in Bi, In at 0.5 Å, In at 1.7 Å, Bi₂ at 2.2 Å (the cut goes through a plane of Bi₂, and leaves it partly filled, with Bi)", "Sn ends, before relaxing and in one cell of its face, in Sn₂, Sn₂ at 2.9 Å"], "other_endings": [], "bonding": "shortest distance across 2.91 Å (Sn–In, the film's atom first); contacts within 1.17 times their covalent radii and 0.7 Å of both atoms' shortest: Sn–In 2.5 per nm² at 2.91–3.20 Å, Sn–Bi 3.1 per nm² at 3.01–3.28 Å", "structure": {"cell_A": [[4.867, 11.02, 0.0], [-14.602, 0.0, 0.0], [0.0, 0.0, 38.4]], "symbols": "Bi In In Bi Bi In In Bi Bi In In Bi Bi In In Bi Bi In In Bi Bi In In Bi Bi In In Bi Bi In In Bi Bi In In Bi Bi In In Bi Bi In In Bi Bi In In Bi Bi In In Bi Bi In In Bi Bi In In Bi Bi In In Bi Bi In In Bi Bi In In Bi Sn Sn Sn Sn Sn Sn Sn Sn Sn Sn Sn Sn Sn Sn Sn Sn Sn Sn Sn Sn Sn Sn Sn Sn Sn Sn Sn Sn Sn Sn Sn Sn Sn Sn Sn Sn Sn Sn Sn Sn Sn Sn Sn Sn Sn Sn Sn Sn Sn Sn Sn Sn Sn Sn Sn Sn Sn Sn Sn Sn Sn Sn Sn Sn", "substrate_atoms": 72, "positions_from_the_learned_potential_A": [[-7.31, 1.46, 7.4], [-7.3, 9.54, 8.03], [-9.74, 0.65, 9.01], [-9.74, 8.65, 9.49], [-7.32, 5.75, 9.57], [-7.3, 2.77, 10.16], [-9.75, 4.87, 11.18], [-9.73, 1.83, 11.8], [-7.3, 9.98, 11.73], [-7.3, 6.97, 12.35], [-9.73, 9.14, 13.45], [-9.73, 6.1, 13.98], [-7.3, 3.31, 14.05], [-7.3, 0.27, 14.59], [-9.74, 2.46, 15.72], [-9.72, 10.46, 16.31], [-7.31, 7.57, 16.17], [-7.3, 4.54, 16.87], [-9.78, 6.6, 17.71], [-9.74, 3.65, 18.53], [-7.34, 0.89, 18.34], [-7.18, 9.07, 18.78], [-9.78, 0.25, 20.05], [-9.49, 7.92, 20.36], [-2.44, 1.46, 7.4], [-2.44, 9.54, 8.03], [-4.87, 0.65, 9.01], [-4.87, 8.65, 9.49], [-2.45, 5.75, 9.57], [-2.43, 2.77, 10.16], [-4.88, 4.87, 11.18], [-4.86, 1.83, 11.8], [-2.44, 9.98, 11.73], [-2.43, 6.97, 12.35], [-4.87, 9.14, 13.45], [-4.87, 6.1, 13.98], [-2.43, 3.31, 14.05], [-2.43, 0.27, 14.59], [-4.86, 2.45, 15.75], [-4.85, 10.45, 16.29], [-2.45, 7.57, 16.2], [-2.46, 4.54, 16.88], [-4.88, 6.65, 17.83], [-4.9, 3.69, 18.56], [-2.53, 1.19, 19.47], [-2.43, 8.95, 18.92], [-5.33, 0.27, 20.51], [-4.86, 8.12, 20.53], [-12.18, 1.46, 7.4], [2.43, 9.54, 8.03], [-0.01, 0.65, 9.01], [-0.01, 8.65, 9.49], [2.41, 5.75, 9.57], [-12.17, 2.77, 10.16], [-0.01, 4.87, 11.18], [0.01, 1.83, 11.8], [2.43, 9.98, 11.73], [2.43, 6.97, 12.35], [-0.0, 9.14, 13.45], [-0.0, 6.1, 13.98], [-12.17, 3.31, 14.05], [-12.17, 0.27, 14.59], [-0.02, 2.46, 15.74], [-0.01, 10.45, 16.31], [2.41, 7.79, 16.26], [-12.19, 4.59, 16.86], [0.01, 6.6, 17.76], [-0.05, 3.65, 18.55], [-12.23, 1.03, 18.39], [2.66, 9.2, 18.94], [-14.39, 0.06, 20.21], [0.16, 8.16, 20.34], [-8.49, 0.57, 31.0], [-1.74, 7.43, 31.0], [-3.19, 8.09, 28.38], [-2.16, 10.93, 28.38], [-8.5, 0.59, 25.66], [-1.72, 7.42, 25.8], [-3.03, 8.08, 23.08], [-2.28, 10.96, 22.94], [-6.06, 6.08, 31.0], [-4.17, 1.92, 31.0], [-5.63, 2.58, 28.38], [-4.59, 5.42, 28.38], [-5.94, 6.03, 25.6], [-4.28, 1.97, 25.6], [-5.6, 2.6, 22.88], [-4.6, 5.46, 22.86], [-11.53, 1.95, 31.0], [-4.78, 8.81, 31.0], [-6.24, 9.46, 28.38], [-10.07, 1.28, 28.38], [-11.54, 1.95, 25.46], [-4.84, 8.83, 25.47], [-6.49, 9.58, 23.01], [-9.91, 1.22, 22.83], [-9.1, 7.46, 31.0], [-7.21, 3.3, 31.0], [-8.67, 3.95, 28.38], [-7.64, 6.79, 28.38], [-8.96, 7.39, 25.49], [-7.35, 3.37, 25.46], [-8.89, 4.06, 22.83], [-7.43, 6.71, 22.84], [0.03, 3.33, 31.0], [-7.82, 10.19, 31.0], [-9.28, 10.84, 28.38], [-13.11, 2.66, 28.38], [0.09, 3.31, 25.54], [-7.87, 10.2, 25.77], [-9.29, 10.84, 23.1], [-13.14, 2.68, 22.83], [2.46, 8.84, 31.0], [-10.25, 4.68, 31.0], [-11.71, 5.33, 28.38], [-10.68, 8.17, 28.38], [2.47, 8.84, 25.83], [-10.29, 4.69, 25.56], [-11.7, 5.35, 22.91], [-10.78, 8.2, 23.09], [-3.02, 4.7, 31.0], [-1.13, 0.54, 31.0], [-2.59, 1.2, 28.38], [-1.55, 4.04, 28.38], [-2.9, 4.65, 25.44], [-1.33, 0.64, 25.48], [-2.83, 1.35, 22.53], [-1.34, 3.94, 22.83], [-0.58, 10.21, 31.0], [1.31, 6.05, 31.0], [-0.15, 6.71, 28.38], [0.88, 9.55, 28.38], [-0.61, 10.22, 25.44], [1.32, 6.06, 25.52], [-0.34, 6.72, 22.93], [1.14, 9.54, 23.02]], "relaxed_positions_A": [[-7.31, 1.46, 7.4], [-7.3, 9.54, 8.03], [-9.74, 0.65, 9.01], [-9.74, 8.65, 9.49], [-7.32, 5.75, 9.57], [-7.3, 2.77, 10.16], [-9.75, 4.87, 11.18], [-9.73, 1.83, 11.8], [-7.3, 9.98, 11.73], [-7.3, 6.97, 12.35], [-9.73, 9.14, 13.45], [-9.73, 6.1, 13.98], [-7.3, 3.31, 14.05], [-7.3, 0.27, 14.59], [-9.74, 2.49, 15.78], [-9.74, 10.47, 16.29], [-7.3, 7.59, 16.21], [-7.3, 4.53, 16.9], [-9.75, 6.59, 17.73], [-9.74, 3.7, 18.6], [-7.26, 0.9, 18.53], [-7.16, 9.13, 18.78], [-9.74, 0.27, 20.13], [-9.4, 7.89, 20.41], [-2.44, 1.46, 7.4], [-2.44, 9.54, 8.03], [-4.87, 0.65, 9.01], [-4.87, 8.65, 9.49], [-2.45, 5.75, 9.57], [-2.43, 2.77, 10.16], [-4.88, 4.87, 11.18], [-4.86, 1.83, 11.8], [-2.44, 9.98, 11.73], [-2.43, 6.97, 12.35], [-4.87, 9.14, 13.45], [-4.87, 6.1, 13.98], [-2.43, 3.31, 14.05], [-2.43, 0.27, 14.59], [-4.86, 2.49, 15.79], [-4.86, 10.47, 16.27], [-2.5, 7.62, 16.21], [-2.5, 4.56, 16.88], [-4.88, 6.67, 17.87], [-4.89, 3.74, 18.63], [-2.55, 1.01, 19.2], [-2.42, 8.95, 18.95], [-5.23, 0.17, 20.61], [-4.87, 8.16, 20.55], [-12.18, 1.46, 7.4], [2.43, 9.54, 8.03], [-0.01, 0.65, 9.01], [-0.01, 8.65, 9.49], [2.41, 5.75, 9.57], [-12.17, 2.77, 10.16], [-0.01, 4.87, 11.18], [0.01, 1.83, 11.8], [2.43, 9.98, 11.73], [2.43, 6.97, 12.35], [0.0, 9.14, 13.45], [0.0, 6.1, 13.98], [-12.17, 3.31, 14.05], [-12.17, 0.27, 14.59], [-0.02, 2.48, 15.79], [-0.0, 10.47, 16.3], [2.44, 7.72, 16.26], [-12.19, 4.56, 16.89], [-0.02, 6.58, 17.65], [-0.08, 3.7, 18.59], [-12.21, 1.08, 18.54], [2.72, 9.04, 18.99], [-14.44, 0.06, 20.23], [0.18, 8.03, 20.28], [-8.51, 0.59, 31.02], [-1.75, 7.45, 31.03], [-3.21, 8.11, 28.41], [-2.17, 10.94, 28.41], [-8.53, 0.6, 25.68], [-1.7, 7.41, 25.83], [-2.99, 8.05, 23.12], [-2.39, 10.99, 22.95], [-6.07, 6.1, 31.02], [-4.19, 1.94, 31.03], [-5.64, 2.6, 28.41], [-4.61, 5.43, 28.41], [-5.89, 6.01, 25.61], [-4.22, 1.93, 25.52], [-5.63, 2.59, 22.88], [-4.48, 5.39, 22.85], [-11.55, 1.97, 31.02], [-4.79, 8.83, 31.03], [-6.25, 9.48, 28.41], [-10.08, 1.3, 28.41], [-11.58, 1.97, 25.55], [-4.85, 8.85, 25.46], [-6.62, 9.63, 23.03], [-10.06, 1.29, 22.88], [-9.11, 7.48, 31.02], [-7.23, 3.32, 31.03], [-8.68, 3.97, 28.41], [-7.65, 6.81, 28.41], [-9.02, 7.42, 25.45], [-7.35, 3.38, 25.47], [-8.87, 4.06, 22.78], [-7.32, 6.68, 22.92], [0.01, 3.34, 31.02], [-7.84, 10.21, 31.03], [-9.29, 10.86, 28.41], [-13.13, 2.68, 28.41], [0.07, 3.32, 25.51], [-7.88, 10.21, 25.8], [-9.42, 10.88, 23.12], [-13.14, 2.68, 22.81], [2.45, 8.85, 31.02], [-10.27, 4.7, 31.03], [-11.73, 5.35, 28.41], [-10.69, 8.19, 28.41], [2.45, 8.87, 25.86], [-10.28, 4.68, 25.56], [-11.66, 5.34, 22.89], [-10.84, 8.22, 23.1], [-3.03, 4.72, 31.02], [-1.14, 0.56, 31.03], [-2.6, 1.22, 28.41], [-1.57, 4.06, 28.41], [-2.95, 4.66, 25.48], [-1.3, 0.64, 25.58], [-2.82, 1.3, 22.38], [-1.39, 3.96, 22.81], [-0.6, 10.23, 31.02], [1.29, 6.07, 31.03], [-0.17, 6.73, 28.41], [0.87, 9.57, 28.41], [-0.66, 10.23, 25.5], [1.31, 6.08, 25.53], [-0.3, 6.72, 22.95], [1.07, 9.53, 23.06]], "largest_force_eV_per_A": 0.04}, "notes_on_the_results": {"warnings": ["The calculated cell of InBi differs in shape from its measured one by over 5%, so the fit and the strains may not be the real crystal's.", "In the joined cell, through much of the slab of Sn, some distances between neighbours have changed by about 0.4 Å beyond any strain, so it may no longer have the structure that is named."]}, "run_times": ["structure search with the learned potential PET-MAD and D3 (136 atoms): 143 s on 16 vCPUs (AMD EPYC).", "r²SCAN+rVV10 relaxation of a slab in our DFT code, 3 runs (64 to 136 atoms): 38 to 367 s each on 16 vCPUs (AMD EPYC).", "r²SCAN+rVV10 single point of a slab in our DFT code (136 atoms): 311 s on 60 vCPUs (AMD EPYC).", "r²SCAN+rVV10 single point of a slab in our DFT code, 2 runs (64 to 72 atoms): 166 to 235 s each on 16 vCPUs (AMD EPYC)."]}